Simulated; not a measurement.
{"formula": "AgNbBr6", "space_group": "R-3", "property": "orbital make-up of the electronic states", "method": {"name": "r²SCAN+rVV10, with Löwdin's projections of the states", "program": "our DFT code", "known_error": "In our tests on 61 crystals, our DFT code and VASP agreed within 0.05 eV on a centre and 1 point on a share nine times in ten, but another choice of orbitals often changes a share by 10 to 60% of itself, and typically moves a centre by 0.1 eV, or by 0.3 for an early metal's d and 0.7 for a metal's p."}, "notes": ["Our DFT code projects the states on free atoms' orbitals, made orthogonal by Löwdin's method, and our own script averages over energy, so counts and shares are approximate.", "A shell's centre is the mean energy of the middle 80% of its filled states, over all its element's atoms, and its marks are the means around their 10% and 90% points. Its count includes its share of the bonds, so a formally empty shell has one too.", "Energies are from the valence-band top, and states are counted down to −12 eV, or −17 for Nb 4d and Br 4p. A shell may have gaps between its marks, so its centre is a mean and needn't be a level. Weight in a distant band can pull a mark far out, and the centre too.", "The shares of the highest filled and the lowest empty state are means over any states that are degenerate with them. Those within 0.3 eV can differ, since a flatter band nearby can outweigh that state.", "The rest of the states lies in shells that aren't named, such as most elements' outer s, or in no orbital, as between the atoms. Most metals' empty p shells aren't projected on, so their neighbours' counts and shares take in part of that weight.", "These states are calculated without spin–orbit coupling, which would split Br 4p.", "The remaining notes are on the crystal's structure and ground state.", "r²SCAN+rVV10 puts Cu's and Ag's filled d levels too high, so such a compound's gap is typically 1 to 2 eV too narrow, and can close."], "structure": {"cell": {"a": 6.553, "c": 18.089}, "sites": [["Ag", "3a", 0, 0, 0], ["Nb", "3b", 0, 0, 0.5], ["Br", "18f", 0.0188, 0.3257, 0.4201]], "relaxed_in": "r²SCAN+rVV10", "starting_structure": "a calculated one from the Alexandria database"}, "values": {"filled_shells": {"Ag 4d": {"electrons_per_atom": 9.9, "centre_eV": -2.38, "lower_mark_eV": -3.7, "upper_mark_eV": -0.8}, "Nb 4d": {"electrons_per_atom": 3.6, "centre_eV": null, "lower_mark_eV": null, "upper_mark_eV": -1.4}, "Br 4p": {"electrons_per_atom": 5.3, "centre_eV": -2.22, "lower_mark_eV": -4.1, "upper_mark_eV": -0.5}}, "shares_within_0.3_eV_of_the_valence_band_top_percent": {"Br 4p": 74, "Ag 4d": 24, "Nb 4d": 2, "the rest": 1}, "shares_within_0.3_eV_of_the_conduction_band_bottom_percent": {"Nb 4d": 67, "Br 4p": 26, "Ag 4d": 1, "the rest": 6}, "shares_of_the_highest_filled_state_percent": {"Br 4p": 76, "Ag 4d": 21, "Nb 4d": 1, "the rest": 1}, "shares_of_the_lowest_empty_state_percent": {"Nb 4d": 74, "Br 4p": 21, "the rest": 5}}, "ground_state": {"method": "r²SCAN+rVV10", "program": "our DFT code", "energy_above_hull_meV_per_atom": 16, "magnetic_order": "none"}, "notes_on_the_results": {"notes": ["Part of Nb 4d lies far down, among the s bands, which pull its lower mark down to −9.3 eV, and can pull its centre too, which comes out at −3.37 eV, so neither is given as a value."]}, "run_times": {"this_property": ["Our DFT code, r²SCAN+rVV10 single point with density of states (8 atoms, 5×5×5 k-mesh, 10×10×10 k-mesh for the density of states): 16 s on 16 vCPUs (Intel Xeon)."]}}